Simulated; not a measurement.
{"formula": "CoPt5", "space_group": "Cmmm", "property": "orbital make-up of the electronic states", "method": {"name": "r²SCAN, with Löwdin's projections of the states", "program": "our DFT code", "known_error": "In our tests on 61 crystals, our DFT code and VASP agreed within 0.05 eV on a centre and 1 point on a share nine times in ten, but another choice of orbitals often changes a share by 10 to 60% of itself, and typically moves a centre by 0.1 eV, or by 0.3 for an early metal's d and 0.7 for a metal's p."}, "notes": ["Our DFT code projects the states on free atoms' orbitals, made orthogonal by Löwdin's method, and our own script averages over energy, so counts and shares are approximate.", "A shell's centre is the mean energy of the middle 80% of its filled states, over all its element's atoms, and its marks are the means around their 10% and 90% points. Its count includes its share of the bonds, so a formally empty shell has one too.", "Energies are from the Fermi level, and states are counted down to −12 eV. A shell may have gaps between its marks, so its centre is a mean and needn't be a level. Weight in a distant band can pull a mark far out, and the centre too.", "Densities of states are of both spins, and are converged to about 5%, except beside narrow peaks and in dips. Those at the Fermi level are averaged over about 0.1 eV, so beside a steep edge they take in its tail.", "The rest of the states lies in shells that aren't named, such as most elements' outer s, or in no orbital, as between the atoms. Most metals' empty p shells aren't projected on, so their neighbours' counts and shares take in part of that weight.", "These states are calculated without spin–orbit coupling, which would split Pt 5d.", "The remaining notes are on the crystal's structure and ground state.", "r²SCAN can give a metal moments that are too large, or that the real one lacks, and can choose the wrong order."], "structure": {"cell": {"a": 3.873, "b": 11.729, "c": 3.903}, "sites": [["Co", "2a", 0, 0, 0], ["Pt", "2c", 0.5, 0, 0.5], ["Pt", "4i", 0, 0.3399, 0], ["Pt", "4j", 0, 0.1651, 0.5]], "relaxed_in": "r²SCAN", "starting_structure": "a calculated one from the Alexandria database"}, "values": {"filled_shells": {"Co 3d": {"electrons_per_atom": 7.5, "centre_eV": -2.83, "lower_mark_eV": -5.2, "upper_mark_eV": -0.7}, "Pt 5d": {"electrons_per_atom": 9.0, "centre_eV": -3.53, "lower_mark_eV": -6.2, "upper_mark_eV": -0.9}}, "states_at_the_fermi_level_per_eV_per_atom": 0.97, "mean_states_per_eV_per_atom_in_ranges_from_the_fermi_level": {"−1.5 to 0 eV": 1.21, "−0.3 to 0 eV": 0.95, "0 to 0.3 eV": 0.82, "0 to 1.5 eV": 0.69}, "shares_at_the_fermi_level_percent": {"Pt 5d": 81, "Co 3d": 12, "the rest": 8}, "states_at_the_fermi_level_per_eV_per_atom_of_its_element": {"Co 3d": 0.68, "Pt 5d": 0.94}}, "ground_state": {"method": "r²SCAN", "program": "our DFT code", "energy_above_hull_meV_per_atom": 0, "magnetic_order": "ferromagnetic"}, "notes_on_the_results": {"notes": ["Within 1.5 eV of the Fermi level the density of states, per eV and atom and averaged over about 0.1 eV, is highest (1.52) at −1.20 eV. Within 1.5 eV of the Fermi level it is lowest (0.33) at the upper end of that range."]}, "run_times": {"this_property": ["Our DFT code, r²SCAN single point with density of states (6 atoms, 1,280 k-points, 17,408-point k-mesh for the density of states, spin-polarised): 3.6 min on 16 vCPUs (Intel Xeon)."]}}